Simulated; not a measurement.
{"series": "addition to dangling bonds, as the reaction changes (crystal: Si; face: (001)-2×1; cover of the other sites: none; at the two atoms of one dimer (bare Ge and bare Ge))", "what_changes": "the reaction", "about": "These values are gathered from the members' own records, and the series may have further members that aren't given here. A pair of members is compared in the methods that have both. The methods disagree on it if two put it in opposite orders, each by more than any stated margin, and it's otherwise too close to tell if one is within that margin. Signs are counted likewise. A percentage is null where the mean size is within the margin. Agreement between methods doesn't show that they're right.", "quantities": [{"quantity": "the barrier from the lowest earlier minimum on the surface to the saddle, in eV", "methods_and_checks": ["Plane-wave PAW DFT on slabs in the DFT code, with no zero-point terms. A learned potential proposed the structures, r²SCAN+rVV10 converged them, and any other method is a single point on those. This sort of step missed our check against measurements. Against the measured activation energy of acetylene's sticking on Si(001), with zero-point terms added and the lowest of our mechanisms, r²SCAN+rVV10 was 0.50 eV too low (311% of its size). On the same structures the error was 0.48 eV (302%) in HSE06-D3(BJ), 0.41 eV (255%) in rev-vdW-DF2, 0.01 eV (6%) in RPBE. An apparent activation energy of sticking is only a rough measure of the saddle's energy from the gas. RPBE has no dispersion term, so can put a state that dispersion binds, as it does a large adsorbed molecule, far too high. The methods' agreement is therefore also counted without it."], "members": [{"member": "C₂H₂(g) → C₂H₂*", "r²SCAN+rVV10": 0.21, "HSE06-D3(BJ)": 0.32, "rev-vdW-DF2": 0.23, "RPBE": 0.22}, {"member": "C₂H₄(g) → C₂H₄*", "r²SCAN+rVV10": 0.29, "HSE06-D3(BJ)": 0.36, "rev-vdW-DF2": 0.31, "RPBE": 0.26}, {"member": "GeCl₂(g) → GeCl₂*", "note": "A path with no barrier was found."}, {"member": "GeH₂(g) → GeH₂*", "note": "A path with no barrier was found."}, {"member": "SiCl₂(g) → SiCl₂*", "note": "A path with no barrier was found."}, {"member": "SiHCl(g) → SiHCl*", "note": "A path with no barrier was found."}, {"member": "SiH₂(g) → SiH₂*", "note": "A path with no barrier was found."}, {"member": "SnCl₂(g) → SnCl₂*", "note": "A path with no barrier was found."}], "agreement": {"margin": 0.03, "all methods but RPBE": {"on_each_member's_sign": {"agree": 2, "disagree": 0}, "on_each_pair's_order": {"agree": 1, "disagree": 0}}, "all methods": {"on_each_member's_sign": {"agree": 2, "disagree": 0}, "on_each_pair's_order": {"agree": 1, "disagree": 0}}, "HSE06-D3(BJ) against r²SCAN+rVV10": {"on_each_member's_sign": {"agree": 2, "disagree": 0}, "on_each_pair's_order": {"agree": 1, "disagree": 0}, "mean_difference": 0.09, "mean_absolute_difference_as_percent_of_the_mean_size": 36.0, "mean_absolute_difference_in_changes_between_members_as_percent_of_their_mean_size": 50.0}, "rev-vdW-DF2 against r²SCAN+rVV10": {"on_each_member's_sign": {"agree": 2, "disagree": 0}, "on_each_pair's_order": {"agree": 1, "disagree": 0}, "mean_difference": 0.02, "mean_absolute_difference_as_percent_of_the_mean_size": 8.0, "mean_absolute_difference_in_changes_between_members_as_percent_of_their_mean_size": 0.0}, "RPBE against r²SCAN+rVV10": {"on_each_member's_sign": {"agree": 2, "disagree": 0}, "on_each_pair's_order": {"agree": 1, "disagree": 0}, "mean_difference": -0.01, "mean_absolute_difference_as_percent_of_the_mean_size": 8.0, "mean_absolute_difference_in_changes_between_members_as_percent_of_their_mean_size": 50.0}}}, {"quantity": "the largest rise on the whole way from the reactants to the products, any desorption included, in eV", "methods_and_checks": ["Plane-wave PAW DFT on slabs in the DFT code, with no zero-point terms. A learned potential proposed the structures, r²SCAN+rVV10 converged them, and any other method is a single point on those. This sort of step missed our check against measurements. Against the measured activation energy of acetylene's sticking on Si(001), with zero-point terms added and the lowest of our mechanisms, r²SCAN+rVV10 was 0.50 eV too low (311% of its size). On the same structures the error was 0.48 eV (302%) in HSE06-D3(BJ), 0.41 eV (255%) in rev-vdW-DF2, 0.01 eV (6%) in RPBE. An apparent activation energy of sticking is only a rough measure of the saddle's energy from the gas. RPBE has no dispersion term, so can put a state that dispersion binds, as it does a large adsorbed molecule, far too high. The methods' agreement is therefore also counted without it."], "members": [{"member": "C₂H₂(g) → C₂H₂*", "r²SCAN+rVV10": 0.21, "HSE06-D3(BJ)": 0.32, "rev-vdW-DF2": 0.23, "RPBE": 0.22}, {"member": "C₂H₄(g) → C₂H₄*", "r²SCAN+rVV10": 0.29, "HSE06-D3(BJ)": 0.36, "rev-vdW-DF2": 0.31, "RPBE": 0.26}, {"member": "GeCl₂(g) → GeCl₂*", "note": "No saddle was found.", "r²SCAN+rVV10": 0.0}, {"member": "GeH₂(g) → GeH₂*", "note": "No saddle was found.", "r²SCAN+rVV10": 0.0}, {"member": "SiCl₂(g) → SiCl₂*", "note": "No saddle was found.", "r²SCAN+rVV10": 0.0}, {"member": "SiHCl(g) → SiHCl*", "note": "No saddle was found.", "r²SCAN+rVV10": 0.0}, {"member": "SiH₂(g) → SiH₂*", "note": "No saddle was found. Its own record lists a doubt.", "r²SCAN+rVV10": 0.0}, {"member": "SnCl₂(g) → SnCl₂*", "note": "No saddle was found.", "r²SCAN+rVV10": 0.0}], "agreement": {"margin": 0.03, "all methods but RPBE": {"on_each_member's_sign": {"agree": 2, "disagree": 0}, "on_each_pair's_order": {"agree": 1, "disagree": 0}}, "all methods": {"on_each_member's_sign": {"agree": 2, "disagree": 0}, "on_each_pair's_order": {"agree": 1, "disagree": 0}}, "HSE06-D3(BJ) against r²SCAN+rVV10": {"on_each_member's_sign": {"agree": 2, "disagree": 0}, "on_each_pair's_order": {"agree": 1, "disagree": 0}, "mean_difference": 0.09, "mean_absolute_difference_as_percent_of_the_mean_size": 36.0, "mean_absolute_difference_in_changes_between_members_as_percent_of_their_mean_size": 50.0}, "rev-vdW-DF2 against r²SCAN+rVV10": {"on_each_member's_sign": {"agree": 2, "disagree": 0}, "on_each_pair's_order": {"agree": 1, "disagree": 0}, "mean_difference": 0.02, "mean_absolute_difference_as_percent_of_the_mean_size": 8.0, "mean_absolute_difference_in_changes_between_members_as_percent_of_their_mean_size": 0.0}, "RPBE against r²SCAN+rVV10": {"on_each_member's_sign": {"agree": 2, "disagree": 0}, "on_each_pair's_order": {"agree": 1, "disagree": 0}, "mean_difference": -0.01, "mean_absolute_difference_as_percent_of_the_mean_size": 8.0, "mean_absolute_difference_in_changes_between_members_as_percent_of_their_mean_size": 50.0}}}, {"quantity": "the saddle's energy from the gas, in eV", "methods_and_checks": ["Plane-wave PAW DFT on slabs in the DFT code, with no zero-point terms. A learned potential proposed the structures, r²SCAN+rVV10 converged them, and any other method is a single point on those. This sort of step missed our check against measurements. Against the measured activation energy of acetylene's sticking on Si(001), with zero-point terms added and the lowest of our mechanisms, r²SCAN+rVV10 was 0.50 eV too low (311% of its size). On the same structures the error was 0.48 eV (302%) in HSE06-D3(BJ), 0.41 eV (255%) in rev-vdW-DF2, 0.01 eV (6%) in RPBE. An apparent activation energy of sticking is only a rough measure of the saddle's energy from the gas. RPBE has no dispersion term, so can put a state that dispersion binds, as it does a large adsorbed molecule, far too high. The methods' agreement is therefore also counted without it."], "members": [{"member": "C₂H₂(g) → C₂H₂*", "r²SCAN+rVV10": -0.4, "HSE06-D3(BJ)": -0.34, "rev-vdW-DF2": -0.29, "RPBE": 0.13}, {"member": "C₂H₄(g) → C₂H₄*", "r²SCAN+rVV10": -0.54, "HSE06-D3(BJ)": -0.49, "rev-vdW-DF2": -0.39, "RPBE": 0.1}, {"member": "GeCl₂(g) → GeCl₂*", "note": "A path with no barrier was found."}, {"member": "GeH₂(g) → GeH₂*", "note": "A path with no barrier was found."}, {"member": "SiCl₂(g) → SiCl₂*", "note": "A path with no barrier was found."}, {"member": "SiHCl(g) → SiHCl*", "note": "A path with no barrier was found."}, {"member": "SiH₂(g) → SiH₂*", "note": "A path with no barrier was found."}, {"member": "SnCl₂(g) → SnCl₂*", "note": "A path with no barrier was found."}], "agreement": {"margin": 0.03, "all methods but RPBE": {"on_each_member's_sign": {"agree": 2, "disagree": 0}, "on_each_pair's_order": {"agree": 1, "disagree": 0}}, "all methods": {"on_each_member's_sign": {"agree": 0, "disagree": 2}, "on_each_pair's_order": {"agree": 0, "disagree": 0, "too_close_to_tell": 1}}, "HSE06-D3(BJ) against r²SCAN+rVV10": {"on_each_member's_sign": {"agree": 2, "disagree": 0}, "on_each_pair's_order": {"agree": 1, "disagree": 0}, "mean_difference": 0.055, "mean_absolute_difference_as_percent_of_the_mean_size": 11.7, "mean_absolute_difference_in_changes_between_members_as_percent_of_their_mean_size": 7.1}, "rev-vdW-DF2 against r²SCAN+rVV10": {"on_each_member's_sign": {"agree": 2, "disagree": 0}, "on_each_pair's_order": {"agree": 1, "disagree": 0}, "mean_difference": 0.13, "mean_absolute_difference_as_percent_of_the_mean_size": 27.7, "mean_absolute_difference_in_changes_between_members_as_percent_of_their_mean_size": 28.6}, "RPBE against r²SCAN+rVV10": {"on_each_member's_sign": {"agree": 0, "disagree": 2}, "on_each_pair's_order": {"agree": 0, "disagree": 0, "too_close_to_tell": 1}, "mean_difference": 0.585, "mean_absolute_difference_as_percent_of_the_mean_size": 124.5, "mean_absolute_difference_in_changes_between_members_as_percent_of_their_mean_size": 78.6}}}, {"quantity": "the adsorption energy, in eV", "methods_and_checks": ["Plane-wave PAW DFT on slabs in the DFT code, with no zero-point terms. A learned potential proposed the structures, r²SCAN+rVV10 converged them, and any other method is a single point on those. This sort of step missed our check against measurements. Against the measured activation energy of acetylene's sticking on Si(001), with zero-point terms added and the lowest of our mechanisms, r²SCAN+rVV10 was 0.50 eV too low (311% of its size). On the same structures the error was 0.48 eV (302%) in HSE06-D3(BJ), 0.41 eV (255%) in rev-vdW-DF2, 0.01 eV (6%) in RPBE. An apparent activation energy of sticking is only a rough measure of the saddle's energy from the gas. RPBE has no dispersion term, so can put a state that dispersion binds, as it does a large adsorbed molecule, far too high. The methods' agreement is therefore also counted without it."], "members": [{"member": "C₂H₂(g) → C₂H₂*", "r²SCAN+rVV10": -0.62, "HSE06-D3(BJ)": -0.66, "rev-vdW-DF2": -0.52, "RPBE": -0.09}, {"member": "C₂H₄(g) → C₂H₄*", "r²SCAN+rVV10": -0.83, "HSE06-D3(BJ)": -0.84, "rev-vdW-DF2": -0.7, "RPBE": -0.16}], "agreement": {"margin": 0.03, "all methods but RPBE": {"on_each_member's_sign": {"agree": 2, "disagree": 0}, "on_each_pair's_order": {"agree": 1, "disagree": 0}}, "all methods": {"on_each_member's_sign": {"agree": 2, "disagree": 0}, "on_each_pair's_order": {"agree": 1, "disagree": 0}}, "HSE06-D3(BJ) against r²SCAN+rVV10": {"on_each_member's_sign": {"agree": 2, "disagree": 0}, "on_each_pair's_order": {"agree": 1, "disagree": 0}, "mean_difference": -0.025, "mean_absolute_difference_as_percent_of_the_mean_size": 3.4, "mean_absolute_difference_in_changes_between_members_as_percent_of_their_mean_size": 14.3}, "rev-vdW-DF2 against r²SCAN+rVV10": {"on_each_member's_sign": {"agree": 2, "disagree": 0}, "on_each_pair's_order": {"agree": 1, "disagree": 0}, "mean_difference": 0.115, "mean_absolute_difference_as_percent_of_the_mean_size": 15.9, "mean_absolute_difference_in_changes_between_members_as_percent_of_their_mean_size": 14.3}, "RPBE against r²SCAN+rVV10": {"on_each_member's_sign": {"agree": 2, "disagree": 0}, "on_each_pair's_order": {"agree": 1, "disagree": 0}, "mean_difference": 0.6, "mean_absolute_difference_as_percent_of_the_mean_size": 82.8, "mean_absolute_difference_in_changes_between_members_as_percent_of_their_mean_size": 66.7}}}, {"quantity": "the reaction energy, in eV", "methods_and_checks": ["Plane-wave PAW DFT on slabs in the DFT code, with no zero-point terms. A learned potential proposed the structures, r²SCAN+rVV10 converged them, and any other method is a single point on those. This sort of step missed our check against measurements. Against the measured activation energy of acetylene's sticking on Si(001), with zero-point terms added and the lowest of our mechanisms, r²SCAN+rVV10 was 0.50 eV too low (311% of its size). On the same structures the error was 0.48 eV (302%) in HSE06-D3(BJ), 0.41 eV (255%) in rev-vdW-DF2, 0.01 eV (6%) in RPBE. An apparent activation energy of sticking is only a rough measure of the saddle's energy from the gas. RPBE has no dispersion term, so can put a state that dispersion binds, as it does a large adsorbed molecule, far too high. The methods' agreement is therefore also counted without it."], "members": [{"member": "C₂H₂(g) → C₂H₂*", "r²SCAN+rVV10": -2.02, "HSE06-D3(BJ)": -2.05, "rev-vdW-DF2": -1.68, "RPBE": -1.24}, {"member": "C₂H₄(g) → C₂H₄*", "r²SCAN+rVV10": -1.46, "HSE06-D3(BJ)": -1.47, "rev-vdW-DF2": -1.12, "RPBE": -0.62}, {"member": "GeCl₂(g) → GeCl₂*", "r²SCAN+rVV10": -1.36, "HSE06-D3(BJ)": -1.39, "rev-vdW-DF2": -0.93, "RPBE": -0.37}, {"member": "GeH₂(g) → GeH₂*", "r²SCAN+rVV10": -2.65, "HSE06-D3(BJ)": -2.58, "rev-vdW-DF2": -2.15, "RPBE": -1.73}, {"member": "SiCl₂(g) → SiCl₂*", "r²SCAN+rVV10": -2.26, "HSE06-D3(BJ)": -2.26, "rev-vdW-DF2": -1.74, "RPBE": -1.19}, {"member": "SiHCl(g) → SiHCl*", "r²SCAN+rVV10": -2.81, "HSE06-D3(BJ)": -2.76, "rev-vdW-DF2": -2.29, "RPBE": -1.84}, {"member": "SiH₂(g) → SiH₂*", "note": "Its own record lists a doubt.", "r²SCAN+rVV10": -3.27, "HSE06-D3(BJ)": -3.2, "rev-vdW-DF2": -2.79, "RPBE": -2.42}, {"member": "SnCl₂(g) → SnCl₂*", "r²SCAN+rVV10": -1.14, "HSE06-D3(BJ)": -1.19, "rev-vdW-DF2": -0.79, "RPBE": -0.25}], "agreement": {"margin": 0.03, "all methods but RPBE": {"on_each_member's_sign": {"agree": 8, "disagree": 0}, "on_each_pair's_order": {"agree": 28, "disagree": 0}}, "all methods": {"on_each_member's_sign": {"agree": 8, "disagree": 0}, "on_each_pair's_order": {"agree": 27, "disagree": 1}}, "HSE06-D3(BJ) against r²SCAN+rVV10": {"on_each_member's_sign": {"agree": 8, "disagree": 0}, "on_each_pair's_order": {"agree": 28, "disagree": 0}, "mean_difference": 0.00875, "mean_absolute_difference_as_percent_of_the_mean_size": 1.8, "mean_absolute_difference_in_changes_between_members_as_percent_of_their_mean_size": 6.1}, "rev-vdW-DF2 against r²SCAN+rVV10": {"on_each_member's_sign": {"agree": 8, "disagree": 0}, "on_each_pair's_order": {"agree": 28, "disagree": 0}, "mean_difference": 0.435, "mean_absolute_difference_as_percent_of_the_mean_size": 20.5, "mean_absolute_difference_in_changes_between_members_as_percent_of_their_mean_size": 10.2}, "RPBE against r²SCAN+rVV10": {"on_each_member's_sign": {"agree": 8, "disagree": 0}, "on_each_pair's_order": {"agree": 27, "disagree": 1}, "mean_difference": 0.914, "mean_absolute_difference_as_percent_of_the_mean_size": 43.1, "mean_absolute_difference_in_changes_between_members_as_percent_of_their_mean_size": 12.2}}}]}